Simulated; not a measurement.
{"subject": "Diffusion of one Mo adatom on monolayer h-BN under 3% of biaxial tension", "series": ["Adatoms on monolayer h-BN under 3% of biaxial tension, in which the adatom changes", "Mo adatoms on monolayer h-BN, under strain, in which the biaxial strain changes"], "substrate": "The cell has B₂₅N₂₅ and one adatom, in 12.87 × 12.87 Å at 60°, and is 15.5 Å high. The sheet is free-standing, with no atom held, and its unstrained r²SCAN+rVV10 lattice constant is 2.499 Å. The clean slab was relaxed in each semilocal method, also from one random shake, which found nothing lower by over 0.02 eV.", "method": {"r²SCAN+rVV10": "Plane-wave PAW in the DFT code, with a cutoff of 510 eV (the middle of a smooth one), 2 × 2 k-points centred on Γ, Gaussian smearing of 0.01 eV extrapolated to zero, and a dipole correction. Spin is collinear, with a free moment. Each site and saddle is converged to 0.03 eV/Å on DFT's own forces, and each saddle's DFT curvature along its path is negative or nearly zero, unless a doubt says otherwise. Forces had an SCF tolerance of 1e-6 eV an atom, which is looser than the default. Each energy had the default, and the program's search for lower electronic states.", "rev-vdW-DF2": "Converged in the same way at its own lattice constant (+0.4%), with a cutoff of 510 eV. r²SCAN+rVV10's points didn't give its barriers, so it had a search of its own, from those paths.", "PBEsol": "Converged in the same way at its own lattice constant (+0.2%), with a cutoff of 510 eV. Its points began at r²SCAN+rVV10's, and it had no search of its own for other sites or paths.", "HSE06+D3(BJ)": "Single points on r²SCAN+rVV10's structures, at 510 eV, with the search for lower electronic states. D3 has its published weights, under which its coefficients can jump along a path, so the barriers are HSE06's without it. Only each route's highest saddle was repeated.", "search": "The learned potential PET-MAD-S v1.6.0 and then PET-OMat-S v1.0.0, corrected to this case's 52 r²SCAN+rVV10 points, proposed the structures. From 6 unlike places it found 2 sites and traced 2 paths between sites. Exchange with the surface's atoms isn't covered. Every energy here is DFT's, but which sites a saddle joins, and the stability of each point in other directions, rest on that corrected potential.", "left_out": "The energies have no zero-point or thermal part, and no spin–orbit coupling. The cell is neutral, and the surface has no defects but those named."}, "known_errors": ["Against 87 measured barriers on flat faces, mostly of metals, r²SCAN+rVV10's median error is 26% (0.08 eV), more often too high than too low, which misses our mark of 20%. Between cases that share an adatom or a substrate and differ by over 0.1 eV, it has the right order in 169 of 186 pairs, with a mean error of 47% of the mean difference. The measurements have errors too, and those of different laboratories sometimes differ severalfold. Only 9 of them aren't on metals (Ge(001), Si(001), TiO2(110), graphene), and there the median error is 31% (0.09 eV), or 26% in PBEsol.", "Against 26 measured adsorption energies of metal atoms, nearly all on metals, r²SCAN+rVV10's median error is 26% (0.53 eV; always guessing the measured median gives 15%), and it binds too strongly in 21. That misses our mark of 10%.", "A harder search from other starts, begun on another potential, was made for 10 random cases of this sort. It changed 1 of 8 barriers by over 0.03 eV (+0.03 eV), and 1 more had a value in only one of the searches. Rearranged structures are only met by chance, and it met one over 0.1 eV below the usual search's lowest in none of those cases. In one its lowest site was 0.4 eV (15%) higher.", "In 5 random cases on sheets, a wider cell changed barriers by a mean of 0.01 eV (2% of their mean size) and at most 0.02 eV, and adsorption energies by a mean of 0.03 eV (1% of their mean size) and at most 0.08 eV. In 1 case the larger cell gave no barrier."], "meanings": "An adsorption energy is from the clean slab and the free atom, and is negative where the atom binds. A barrier for hopping is the highest saddle on the lowest route that was found from the adatom's lowest site to a copy of it, less that site's energy. A structure counts as rearranged, and not as a site, if an atom of the slab has left its place, or if the adatom lies over 2 Å below where it would touch the slab from above (by covalent radii).", "doubts": ["Some of these results are doubtful; see the notes after them."], "energies_eV": {"barrier for hopping, in the easiest direction": {"r²SCAN+rVV10": 0.002, "rev-vdW-DF2": 0.005, "PBEsol": 0.0}, "adsorption energy": {"r²SCAN+rVV10": -0.262, "rev-vdW-DF2": -0.283, "HSE06+D3(BJ)": -0.372}}, "not_found": ["HSE06 has no barrier for hopping in the easiest direction, as it puts the saddle's structure 0.002 eV below the site's."], "agreement_between_methods": ["The barrier for hopping spans 0.005 eV among these 3 methods.", "The adsorption energy spans 0.168 eV among these 4 methods, or 60% of their mean size.", "They agree on the sign of each energy that more than one of them gives."], "rates_per_second": {"about": "At 25, 100, 250 and 400 °C, for crossing one copy of that saddle from the site that its barrier counts from, by transition-state theory with no tunnelling or recrossing. The prefactors haven't been checked against measurements, and an error of 0.1 eV in a barrier changes a rate 49-fold at 25 °C and 5.6-fold at 400 °C.", "hopping, in the easiest direction": {"prefactor": "6.2e12, 7.8e12, 1.1e13, 1.4e13 (assumed to be kT/h, so these rates may be tenfold off or more)", "note": "The barrier is under 3 kT from 25 °C in r²SCAN+rVV10, rev-vdW-DF2 and PBEsol. The motion is then no longer by separate hops, and the rate is only a scale.", "r²SCAN+rVV10": "5.7e12, 7.3e12, 1.0e13, 1.4e13", "rev-vdW-DF2": "5.1e12, 6.7e12, 9.8e12, 1.3e13", "PBEsol": "6.2e12, 7.8e12, 1.1e13, 1.4e13", "fastest_over_slowest": "1.2, 1.2, 1.1, 1.1"}}, "routes_in_r²SCAN+rVV10": {"barrier for hopping, in the easiest direction": "Routes of this height span the whole plane. On the corrected potential one of them has 3 moves, of 1.2, 1.1 and 0.5 Å, and advances by (-1.3, -2.2) Å."}, "sites_and_saddles_in_r²SCAN+rVV10": {"lowest site": {"place": "0.3 Å from the site above N", "nearest_neighbours_A": "1 N at 2.95, 1 B at 3.16, 1 B at 3.36, 1 B at 3.39", "height_over_the_clean_slab's_outermost_atom_A": 2.93, "most_displaced_atom_of_the_slab": "N, by 0.01 Å", "adatom's_Bader_charge_e": 0.07, "adatom's_Hirshfeld_moment_muB": 5.67, "cell's_moment_muB": 6.0, "highest_filled_and_lowest_empty_level_at_the_sampled_k_points_from_the_vacuum_eV": {"r²SCAN+rVV10": [-4.38, -1.55], "HSE06+D3(BJ)": [-4.48, -1.78]}, "atoms_around_the_adatom_A": "Mo 0.00 0.00 0.00; N 0.29 0.11 -2.94; B -1.01 -0.63 -2.93; B 0.29 1.61 -2.93; B 1.58 -0.63 -2.93; N -2.29 0.11 -2.93; N -1.00 -2.12 -2.93; N -1.00 2.34 -2.93; N 1.57 -2.12 -2.93; B -2.29 1.60 -2.93; N 1.57 2.34 -2.93; N 2.86 0.11 -2.93; B 0.29 -2.86 -2.93"}, "saddle of the hop": {"energy_over_the_lowest_site_eV": 0.002, "place": "a bond's middle", "nearest_neighbours_A": "1 B at 3.01, 1 N at 3.08, 1 N at 3.47, 1 N at 3.53, 1 B at 3.58", "height_over_the_clean_slab's_outermost_atom_A": 2.95, "most_displaced_atom_of_the_slab": "B, by 0.01 Å", "adatom's_Bader_charge_e": 0.07, "adatom's_Hirshfeld_moment_muB": 5.68, "cell's_moment_muB": 6.0, "highest_filled_and_lowest_empty_level_at_the_sampled_k_points_from_the_vacuum_eV": {"r²SCAN+rVV10": [-4.49, -1.54], "HSE06+D3(BJ)": [-4.52, -1.75]}, "adatom's_rough_share_of_the_motion_along_the_path": 0.98, "atoms_around_the_adatom_A": "Mo 0.00 0.00 0.00; B 0.50 -0.37 -2.94; N -0.79 0.38 -2.96; N 1.79 0.38 -2.96; N 0.50 -1.86 -2.96; B -0.79 1.87 -2.95; B -2.08 -0.37 -2.95; B 1.79 1.86 -2.95; N 0.50 2.61 -2.95; B -0.79 -2.60 -2.95; N -2.08 -1.85 -2.95"}}, "in_the_other_searches": {"rev-vdW-DF2": {"lowest site": {"place": "the site above B", "nearest_neighbours_A": "1 B at 2.86, 1 N at 3.24", "size_of_the_adatom's_moment_muB": 5.61}, "saddle of the easiest hop": {"place": "0.4 Å from the site above N", "nearest_neighbours_A": "1 N at 2.85, 1 B at 3.05, 1 B at 3.22, 1 B at 3.37", "size_of_the_adatom's_moment_muB": 5.59}}}, "clean_surface": {"band_edges_on_a_Γ_centred_3x3_mesh_from_the_vacuum_eV": {"r²SCAN+rVV10": [-6.15, -1.03], "HSE06+D3(BJ)": [-6.68, -0.94]}, "the_same_at_the_k_points_of_the_adatom's_runs,_which_can_miss_the_edges": {"r²SCAN+rVV10": [-6.32, -0.93], "HSE06+D3(BJ)": [-6.86, -0.94]}}, "free_atom": {"moment_muB": {"r²SCAN+rVV10": 6.0, "rev-vdW-DF2": 6.0, "PBEsol": 6.0, "HSE06+D3(BJ)": 6.0}}, "notes_on_the_results": {"doubts": ["A barrier this small isn't resolved, and says only that the surface is flat to within about 0.01 eV."]}, "run_times": ["r²SCAN+rVV10 scan of a sheet's lattice constant in the DFT code (2 atoms): 7 s on 8 vCPUs (AMD EPYC).", "r²SCAN+rVV10 relaxation of a clean slab (50 atoms): 43 s on 16 vCPUs (AMD EPYC).", "search for sites and paths on the learned potential PET-MAD-S v1.6.0 (51 atoms): 69 s on 8 vCPUs (AMD EPYC).", "r²SCAN+rVV10 single points that steer the search in the DFT code, 7 runs (51 atoms): 10 to 29 s each on one H100.", "search for sites and paths on the learned potential PET-OMat-S v1.0.0, corrected to the DFT points so far, 10 runs (51 atoms): 58 to 180 s each on 8 vCPUs (AMD EPYC, Intel Xeon).", "r²SCAN+rVV10 points that settle a minimum, and its search for lower states, in the DFT code, 2 runs (51 atoms): 24 s each on one H100.", "r²SCAN+rVV10 points that settle a saddle, and its search for lower states, in the DFT code, 5 runs (51 atoms): 38 to 66 s each on one H100.", "r²SCAN+rVV10 single point of a clean slab, with the search for lower states, in the DFT code (50 atoms): 9 s on one H100.", "r²SCAN+rVV10 states of a free atom in the DFT code (1 atoms): 32 s on 8 vCPUs (AMD EPYC).", "r²SCAN+rVV10 single point of a clean slab, for its band edges, in the DFT code (50 atoms): 9 s on 32 vCPUs (Intel Xeon).", "r²SCAN+rVV10 single points for the adatom's vibrations in the DFT code, 2 runs (51 atoms): 18 s each on one H100.", "rev-vdW-DF2 scan of a sheet's lattice constant in the DFT code (2 atoms): 8 s on 8 vCPUs (AMD EPYC).", "rev-vdW-DF2 relaxation of a clean slab, 2 runs (50 atoms): 9 to 13 s each on one H100.", "rev-vdW-DF2 single point of a clean slab, with the search for lower states, in the DFT code (50 atoms): 10 s on one H100.", "rev-vdW-DF2 states of a free atom in the DFT code (1 atoms): 24 s on 8 vCPUs (AMD EPYC).", "rev-vdW-DF2 points that settle a minimum, and its search for lower states, in the DFT code, 3 runs (51 atoms): 25 to 39 s each on one H100.", "rev-vdW-DF2 points that settle a saddle, and its search for lower states, in the DFT code, 3 runs (51 atoms): 40 to 60 s each on one H100.", "rev-vdW-DF2 single points that steer the search in the DFT code (51 atoms): 20 s on one H100.", "PBEsol scan of a sheet's lattice constant in the DFT code (2 atoms): 7 s on 8 vCPUs (AMD EPYC).", "PBEsol relaxation of a clean slab, 2 runs (50 atoms): 8 to 12 s each on one H100.", "PBEsol single point of a clean slab, with the search for lower states, in the DFT code (50 atoms): 9 s on one H100.", "PBEsol states of a free atom in the DFT code (1 atoms): 13 s on 8 vCPUs (AMD EPYC).", "PBEsol points that settle a minimum, and its search for lower states, in the DFT code, 3 runs (51 atoms): 27 to 29 s each on one H100.", "PBEsol points that settle a saddle, and its search for lower states, in the DFT code, 2 runs (51 atoms): 52 to 68 s each on one H100.", "HSE06+D3(BJ) single point of a clean slab, with the search for lower states, in the DFT code (50 atoms): 18 s on one H100.", "HSE06+D3(BJ) states of a free atom in the DFT code (1 atoms): 25 s on 8 vCPUs (AMD EPYC).", "HSE06+D3(BJ) single point of a clean slab, for its band edges, in the DFT code (50 atoms): 9 s on one H100.", "HSE06+D3(BJ) single points, with the search for lower states, in the DFT code (51 atoms): 30 s on one H100."]}